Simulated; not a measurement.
{"formula": "HfAu2Zn", "space_group": "P4/mmm", "property": "magnetic ground state among collinear orders", "method": {"name": "r²SCAN", "program": "dft", "known_error": "On metals with no moment on V to Ni or in an f shell in our tests, it told rightly whether a magnet has a net moment or is an antiferromagnet in 4 of 7, gave moments to 7 of 18 that have no magnetic order, and made weak magnets' moments several times too large. Its competing phases and elements may have used any of our builds. Put on one zero, their energies agreed within 0.13 meV per atom in nine of ten, but about one magnetic run in fifty ended in another state."}, "notes": ["The moments are spins alone, and a site's is that within a sphere whose radius is about 0.4 of its atom's shortest bond.", "The values with spin–orbit coupling rest on a further run, with no atom moved and the spins started along c. All the others leave it out.", "The polarisation is averaged over about 0.1 eV.", "r²SCAN can give a metal moments that are too large, or that the real one lacks, and can choose the wrong order."], "caution": "Some of these results are doubtful; see the notes after them.", "values": {"magnetic_order": "ferromagnetic", "kind_of_order_is_decided_in_this_method": false, "net_moment_μB_per_formula_unit": 0.64, "magnetisation_T": 0.11, "site_moments_μB": {"Hf": 0.37}, "spin_polarisation_at_fermi_level_percent": 21, "with_spin_orbit": {"sizes_of_spin_moments_μB": {"Hf": 0.36}, "net_spin_moment_μB_per_formula_unit": 0.61}, "without_it_on_the_same_k_points": {"sizes_of_spin_moments_μB": {"Hf": 0.37}, "net_spin_moment_μB_per_formula_unit": 0.64}, "list_of_orders": [{"order": "parallel spins", "energy_meV_per_magnetic_atom": 0}, {"order": "spins opposed in none of the Hf–Hf pairs at 3.17 Å and all at 6.93 Å", "energy_meV_per_magnetic_atom": 2.6}, {"order": "spins opposed in 1/4 of the Hf–Hf pairs at 3.17 Å and all at 6.93 Å", "energy_meV_per_magnetic_atom": 17.6}, {"order": "no moments", "energy_meV_per_magnetic_atom": 25}]}, "structure": {"cell": {"a": 3.161, "c": 6.963}, "sites": [["Hf", "1a", 0, 0, 0], ["Au", "2h", 0.5, 0.5, 0.2715], ["Zn", "1b", 0, 0, 0.5]], "relaxed_in": "r²SCAN", "starting_structure": "a calculated one from the Open Quantum Materials Database"}, "ground_state": {"method": "r²SCAN", "program": "dft", "energy_above_hull_meV_per_atom": 70}, "notes_on_the_results": {"notes": ["By their coarse meshes of k-points, the list's energies can be several meV off.", "Another structure of this formula, one from the Materials Project in space group Fm-3m, lies 60 meV per atom below the crystal.", "The magnetic order is undecided, since the lowest states are too close to rank with confidence. One of them has opposed spins and no net moment, and the values are for another.", "This is the lowest state found from eight collinear starts. The list's distances and energies, per Hf, are from rougher runs with fewer k-points, on the structure relaxed from parallel spins. With the two compared states relaxed and with the full k-points, the best other state lies 3.5 meV per Hf higher. The list leaves out further states, from +28 up."]}}